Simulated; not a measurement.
{"formula": "Ba2DyWO6", "space_group": "C2/m", "property": "relaxed structure and formation energy", "method": {"name": "r²SCAN+U (U = 3 eV on W)", "program": "our DFT code", "known_error": "On oxides and halides with a U in our tests, it missed measured formation enthalpies by 0.03 eV per atom and volumes by 1% on average. Its competing phases and elements may have used any of our builds. Put on one zero, their energies agreed within 0.13 meV per atom in nine of ten, but about one magnetic run in fifty ended in another state."}, "notes": ["A learned potential took the relaxation's first steps, and DFT finished it. No distortion of lower symmetry was looked for, except any that an order of spins or orbitals brings, so the crystal may be unstable against one.", "The values with spin–orbit coupling rest on a further run, with no atom moved and the spins started along c. All the others leave it out.", "The hull is built from a list of measured and predicted phases of these elements, in the same method. Most of those were relaxed by a learned potential and then loosely by DFT, which in a few left the potential's cell as it was.", "The energies of the metals with a U, and of O₂, F₂ and Cl₂, each have a shift that is fitted to measured formation enthalpies.", "A label such as O1 counts that element's sites, in the structure's order.", "The formation energy is relative to bcc Ba, hcp Dy (taken without spin, though weak 5d moments would lower that metal by about 20 meV per atom in r²SCAN with 4f frozen), W's fitted energy and O₂'s fitted energy.", "Dy is calculated as trivalent, with its 4f electrons held in the core, so their moment and levels are left out. Its PAW file is pslibrary's, regenerated with an added f projector that was set by agreement with VASP.", "Holding 4f in the core leaves false steps in formation energy from one lanthanide to the next. In our tests against measurement, and relative to La₂O₃, the sesquioxides in plain r²SCAN are bound too weakly by 0.4 eV for each Pr, 0.25 for Nd and 0.1 for Sm, and too strongly by up to 0.1 for Tb to Er and 0.2 for Tm. Gd's and Lu's, with 4f in the valence, are 0.15 and 0.2 too weak on that scale. The steps are smaller in alloys. The energy above the hull mostly cancels these steps. A frozen 4f shell overstates the lanthanides' contraction. In our r²SCAN tests against measured cells, insulators' volumes were typically 2% too large with Pr or Nd and 1 to 2% too small with Dy to Tm, against 0.5% too large with Y, La or Lu.", "Its gap is called direct or indirect in the zone of the magnetic cell, which is twice as large as the crystal's primitive cell and folds its bands.", "The formation energy isn't corrected for spin–orbit coupling.", "The gap in r²SCAN+U may be too narrow, but a U on Mo or W can also open a gap in a crystal that is really a metal.", "Its values with spin–orbit coupling are our DFT code's without it, plus the changes that VASP finds in r²SCAN+U, since our DFT code can't add it with our PAW files that hold 4f electrons in the core.", "The magnetic orders were compared without spin–orbit coupling, which is strong on W, and can change which is lowest.", "r²SCAN+U can choose the wrong magnetic order, or give one to a crystal that really has none.", "A U can give moments to a compound with one d electron that really has none, as it does the metal SrVO₃, and VO₂, whose ions really pair."], "caution": "Some of these results are doubtful; see the notes after them.", "values": {"formation_energy_eV_per_atom": -3.17, "energy_above_hull_meV_per_atom": 0, "band_gap_eV": 1.03, "gap_is_direct": false, "least_direct_gap_eV": 1.07, "density_g_per_cm3": 7.97, "volume_Å3_per_atom": 14.94, "magnetic_order_without_4f_moments": "antiferromagnetic", "kind_of_order_is_decided_in_this_method": true, "net_moment_without_4f_moments_μB_per_formula_unit": 0.0, "band_gap_with_spin_orbit_eV": 0.99, "dimensions_of_bonding": 3, "is_polar": false, "nearest_neighbours_Å": {"W–O": 1.92, "Dy–O": 2.23, "Ba–O": 2.84}, "neighbours": {"Ba": "12 O at 2.84 to 3.13 Å [BaO₁₂ cuboctahedron]", "Dy": "6 O (4 at 2.23 and 2 at 2.25 Å) [DyO₆ octahedron]", "W": "6 O (2 at 1.92 and 4 at 2.02 Å) [WO₆ octahedron]", "O1": "1 W at 2.02 Å, 1 Dy at 2.23 Å and 4 Ba (2 at 2.96 and 2 at 2.97 Å)", "O2": "1 W at 1.92 Å, 1 Dy at 2.25 Å and 4 Ba (2 at 2.89 and 2 at 3.13 Å)", "O3": "1 W at 2.02 Å, 1 Dy at 2.23 Å and 4 Ba (2 at 2.84 and 2 at 3.11 Å)"}, "shortest_distances_of_other_pairs_Å": {"Ba–W": 3.64, "Ba–Dy": 3.65}, "lowest_mixture_of_other_formulas": [{"formula": "Ba3Dy2WO9", "space_group": "Immm", "share_of_atoms": 0.5, "formation_energy_eV_per_atom": -3.29, "structure_is_from": "the Materials Project"}, {"formula": "Ba2WO5", "space_group": "Pnma", "share_of_atoms": 0.4, "formation_energy_eV_per_atom": -2.924, "structure_is_from": "the Materials Project"}, {"formula": "Dy2O3", "space_group": "Ia-3", "share_of_atoms": 0.083, "formation_energy_eV_per_atom": -4.0, "structure_is_from": "the Materials Project"}, {"formula": "W", "share_of_atoms": 0.017}], "energy_above_that_mixture_meV_per_atom": -22}, "structure": {"cell": {"a": 8.302, "b": 8.503, "c": 5.92, "beta": 134.34}, "sites": [["Ba", "4g", 0, 0.2513, 0], ["Dy", "2c", 0, 0, 0.5], ["W", "2d", 0, 0.5, 0.5], ["O", "4h", 0, 0.2624, 0.5], ["O", "4i", 0.2486, 0, 0.4573], ["O", "4i", 0.2837, 0, 0.025]], "relaxed_in": "r²SCAN+U (U = 3 eV on W)", "before_relaxation": {"source": "a calculated one from the Alexandria database", "space_group": "C2/m", "cell": {"a": 8.421, "b": 8.613, "c": 5.993, "beta": 134.4}, "sites": [["Ba", "4g", 0, 0.2512, 0], ["Dy", "2c", 0, 0, 0.5], ["W", "2d", 0, 0.5, 0.5], ["O", "4h", 0, 0.2613, 0.5], ["O", "4i", 0.2425, 0, 0.4489], ["O", "4i", 0.2862, 0, 0.0231]]}}, "notes_on_the_results": {"notes": ["Through its 12 O, Ba shares faces with 6 Ba, 4 Dy and 4 W, and corners with 12 Ba. Through its 6 O, Dy shares faces with 8 Ba, and corners with 6 W. Through its 6 O, W shares faces with 8 Ba, and corners with 6 Dy.", "Another structure of this formula, one from the Materials Project in space group R-3m, lies 2 meV per atom above the crystal, which counts as a tie, and has nearly the same volume.", "The lowest calculated mixture of competing phases rests on the fitted energy of W, with which that metal's compounds are usually off by 0.1 eV for each of its atoms, and seldom by over 0.3. Alloys and other metal-rich compounds of W are left out in r²SCAN+U, and one of them might lower the mixture.", "Occupations of the d shells' natural orbitals, out of 1 for each spin, with U = 3 eV on W: W, majority 0.97, 0.39, 0.36, 0.29 × 2 and minority 0.37, 0.35, 0.27, 0.26, 0.23.", "The electrons with a U may settle in several states, and this is the lowest that a search found in this cell.", "In VASP's r²SCAN+U, the gap with spin–orbit coupling is 0.88 eV, against 0.92 eV without it. VASP's runs for spin–orbit coupling didn't start from its filling of the orbitals, and with a U they may have ended in others."]}, "run_times": {"relaxation_and_ground_state": ["The learned potential PET-OMat, first guess at the structure, which DFT may not use (10 atoms): 10 s on 4 vCPUs (AMD EPYC).", "Our DFT code, r²SCAN+U single point, 7 runs: from 13 s (10 atoms, 5×5×5 k-mesh, light settings) to 42 s (10 atoms, 128 k-points, spin-polarised, light settings) on 4 vCPUs (Intel Xeon), summing to 2.9 min.", "Our DFT code, r²SCAN+U single point, 8 runs (spin-polarised): from 11 s (20 atoms, 64 k-points, light settings) to 42 s (20 atoms, 180 k-points) on 16 vCPUs (Intel Xeon), summing to 3.0 min.", "Our DFT code, r²SCAN+U search for the lowest filling of the orbitals, 2 runs (spin-polarised, light settings): 17 s (20 atoms, 8 k-points) and 3.1 min (10 atoms, 16 k-points) on 4 vCPUs (Intel Xeon).", "Our DFT code, r²SCAN+U relaxation, 6 runs (spin-polarised): from 20 s (10 atoms, 300 k-points, 2 steps) to 69 s (20 atoms, 72 k-points, 9 steps) on 16 vCPUs (Intel Xeon), summing to 3.9 min.", "Our DFT code, r²SCAN+U single point with band energies, 2 runs (20 atoms, 180 k-points, spin-polarised): 49 s (bands at 78 k-points) and 54 s (bands at 42 k-points) on 16 vCPUs (Intel Xeon)."]}}